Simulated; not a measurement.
{"formula": "PdRhO2", "space_group": "R-3m", "property": "surface energy and work function", "of": {"face": "(1 0 -1 1)", "termination": "half a plane of Rh, with O at 1.01 Å beneath it as cut"}, "method": {"name": "r²SCAN on a slab", "program": "dft", "known_error": "In our r²SCAN tests, work functions were 0.2 eV too low on average and up to 0.7 (37 faces of 16 crystals), and five elements' mean surface energies within 21% of measurement; compounds' are untested."}, "notes": ["The surface stress is rough: in our test on one face of a metal, it went from 0.8 to 1.9 N/m with the mesh and the thickness.", "The cut leaves half of one plane on each side, and a face that ends in a whole plane can have very different values.", "The cut breaks 16.2 Rh–O (2.03 Å) and 10.8 Pd–Pd (3.04 Å) bonds per nm², for the two new faces together.", "The slab is bare and stoichiometric. A learned potential (PET-OMat) chose its cut and starting positions, from which r²SCAN relaxed it. A reconstruction may have been missed, and no other thickness was tried."], "structure": {"cell": {"a": 3.036, "c": 18.087}, "sites": [["Pd", "3a", 0, 0, 0], ["Rh", "3b", 0, 0, 0.5], ["O", "6c", 0, 0, 0.1104]], "relaxed_in": "r²SCAN", "starting_structure": "a calculated one from the Materials Cloud three-dimensional crystals database, as copied in the data set Massive Atomic Diversity", "slab": {"atoms": 48, "thickness_A": 15.6, "surface_cell": {"a": 6.07, "b": 6.28, "gamma": 104.0}}}, "values": {"surface_energy_J_per_m2": 1.62, "work_function_eV": 4.82, "tensile_surface_stress_averaged_over_directions_N_per_m": -0.5, "outer_atoms_move_out_from_slab_middle_A": {"Rh": -0.33}}, "ground_state": {"method": "r²SCAN", "program": "dft", "energy_above_hull_meV_per_atom": 0, "magnetic_order": "none"}, "notes_on_the_results": {"notes": ["Another cut of this face gives 1.57 J/m²."]}, "run_times": {"this_property": ["The learned potential PET-OMat, first guess at the structure, which DFT may not use (4 atoms): 8 s on 4 vCPUs (AMD EPYC).", "The learned potential PET-OMat, screening and relaxations of candidate slabs, 3 runs (at most 112 atoms): from 28 s (1 face) to 2.6 min (12 faces) on 16 vCPUs (AMD EPYC), summing to 4.5 min.", "r²SCAN relaxation in a fixed cell, 4 runs (cell with vacuum): from 9 s (12 atoms, 144 k-points, 4 steps) to 1.9 min (48 atoms, 36 k-points, 11 steps) on 16 vCPUs (AMD EPYC), summing to 3.5 min.", "r²SCAN single point, 5 runs: from 21 s (8 atoms, 2,025 k-points) to 81 s (48 atoms, 81 k-points, cell with vacuum) on 16 vCPUs (AMD EPYC), summing to 3.7 min.", "r²SCAN single point, 3 runs: from 26 s (4 atoms, 3,564 k-points) to 41 s (4 atoms, 4,212 k-points) on 4 vCPUs (AMD EPYC), summing to 94 s.", "Together these used 3.2 vCPU-hours.", "These runs were for 4 cuts of its faces together."]}}